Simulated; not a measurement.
{"formula": "Cs3RbOs2O8", "space_group": "P-3m1", "property": "band gap", "method": {"name": "HSE06, without phonons or spin–orbit coupling", "program": "dft", "known_error": "In our one test on a magnet of a 4d or 5d metal HSE06's gap was about 2 eV wider than the measured one, and in 44 magnetic insulators of 3d metals it missed by 0.7 eV on average."}, "notes": ["Whether the gap is direct is judged in the zone of the magnetic cell, which is twice as large as the crystal's primitive cell and folds its bands.", "Excitations within a partly filled d shell can absorb light far below this gap.", "Spin–orbit coupling, which is left out, may change this gap.", "An atomic sphere holds only a third to three quarters of a 4d or 5d ion's spin.", "The remaining notes are on the crystal's structure and ground state.", "The magnetic orders were compared without spin–orbit coupling, which is strong on Os, and can change which is lowest.", "r²SCAN can choose the wrong magnetic order, or give one to a crystal that really has none."], "structure": {"cell": {"a": 6.521, "c": 8.503}, "sites": [["Cs", "1a", 0, 0, 0], ["Cs", "2d", "1/3", "2/3", 0.3429], ["Rb", "1b", 0, 0, 0.5], ["Os", "2d", "1/3", "2/3", 0.7967], ["O", "2d", "1/3", "2/3", 1.0046], ["O", "6i", 0.187, 0.813, 0.7123]], "relaxed_in": "r²SCAN", "starting_structure": "a calculated one from the Alexandria database"}, "values": {"band_gap_eV": 2.52, "gap_type": "indirect, but nearly direct", "least_direct_gap_eV": 2.55, "band_gap_with_spin_orbit_eV": null, "sizes_of_the_largest_moments_within_atomic_spheres_μB": {"Os": 0.69, "O": 0.17}}, "ground_state": {"method": "r²SCAN", "program": "dft", "energy_above_hull_meV_per_atom": 27, "band_gap_eV": 1.33, "band_gap_with_spin_orbit_eV": 1.2, "magnetic_order": "antiferromagnetic"}, "notes_on_the_results": {"notes": ["HSE06 with spin–orbit coupling isn't set up here for magnets. The change that the coupling makes in r²SCAN would leave a gap of 2.39 eV, but what it does to this partly filled shell there needn't hold in HSE06."]}, "run_times": {"this_property": ["HSE06 single point with band energies (28 atoms, 16 k-points, bands at 6 k-points, spin-polarised): 88 s on 32 vCPUs (Intel Xeon)."]}}